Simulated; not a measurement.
{"material": "amorphous Si₅₅Sr₂₄Na₂₁ oxide", "family": "silicate glasses and oxynitrides", "design": {"base": "Si", "second": "Na", "second_percent": 21, "third": "Sr", "third_percent": 24, "fourth": null, "fourth_percent": 0, "nitrogen": 0}, "nominal_atomic_percent": {"Na": 8.59, "O": 59.1, "Si": 22.49, "Sr": 9.82}, "method": "One cell of this glass, which learned potentials quenched from the melt and DFT then relaxed. One cell's values scatter about the glass's. Springs kept the hot anions from pairing. So fast a quench leaves more disorder than a real glass has, and the composition may really crystallise or unmix. VASP then calculated the cells in r²SCAN+rVV10 at one k-point, without spin. A cell counts as relaxed if no force is over 0.15 eV/Å. A learned potential proposes how the ions follow a strain or a field, and directions in which it slides are pinned. That can leave one cell's modulus a fifth too high. The moduli are Voigt's averages, an upper bound. Neighbours are counted within 1.32 times the cation's usual distance to its three nearest anions, and their means are over the cations. The mean bond length averages each kind of bond's median. The formation energy is from the elements' crystals and molecules, whose runs had their own cutoff and k-meshes, with no correction. The electrons' responses are plain r²SCAN's. The spectrum is of independent electrons on a finer mesh, with the empty bands raised by HSE06's shift. Tauc's line is fitted where α is 30,000 to 200,000 per cm, and no gap is given where it ends well below the cells' lowest transitions. The index is at 633 nm, from ε∞ in a finite field, with that spectrum's dispersion.", "check_against_measurements": {"summary": "Against measurements on dense films and bulk glasses of oxides and oxynitrides, this method's mean error, and its root-mean-square error in a change, were: density 1% low and 5% (45 cases); Young's modulus 18% low and 21% (29 cases); index 1% high and 3% (34 cases); dielectric constant κ 3% low and 37% (76 cases); Tauc gap 13% low and 23% (31 cases, and 1 with no value). Over amorphous materials of all sorts, they were 1% high and 2% for 50 bond lengths, and 1% high and 13% for 53 coordination numbers. No formation energy or thermal conductivity was compared.", "properties": {"density": {"bar": "met", "least_change_taken_as_resolved": "12%"}, "Young's modulus": {"bar": "missed, with an error in a change of 21% (23% among films), against a bar of 11% and 64% for predicting no change", "least_change_taken_as_resolved": "26%"}, "refractive index": {"bar": "missed, with an error in a change of 4.1% among films, against a bar of 3.5% and 19% for predicting no change", "least_change_taken_as_resolved": "7%"}, "dielectric constant κ": {"bar": "missed, with an error in a change of 37% (45% among films), against a bar of 15% and 90% for predicting no change", "least_change_taken_as_resolved": "57%"}, "Tauc gap": {"bar": "missed, with an error in a change of 23%, against a bar of 9% and 39% for predicting no change", "least_change_taken_as_resolved": "26%"}, "mean bond length": {"bar": "missed, with an error in a change of 2.7% among films, against a bar of 2% and 22% for predicting no change", "least_change_taken_as_resolved": "4%"}, "mean coordination number": {"bar": "missed, with an error in a change of 13% (15% among films), against a bar of 10% and 69% for predicting no change", "least_change_taken_as_resolved": "17%"}}}, "atoms_in_the_cell": {"Na": 10, "O": 61, "Si": 23, "Sr": 10}, "density_g_per_cm3": 2.893, "youngs_modulus_gpa": 59.465, "mean_coordination": 4.791, "mean_bond_length_angstrom": 2.098, "formation_energy_ev_per_atom": -2.958, "static_dielectric_constant": 6.232, "refractive_index": 1.544, "tauc_gap_ev": 5.681, "bulk_modulus_gpa": 38.594, "shear_modulus_gpa": 23.916, "electronic_dielectric_constant": 2.35, "hse06_gap_between_levels_at_gamma_ev": 5.251, "failures": [], "structure_from_the_learned_potential": {"cubic_cell_side_angstrom": 11.708, "positions_angstrom": {"Na": [[11.416, 5.667, 6.682], [7.601, 0.687, 9.144], [6.331, 8.799, 6.695], [9.478, 6.603, 1.335], [7.296, 9.893, 3.053], [10.704, 7.436, 4.217], [6.961, 2.83, 10.978], [7.911, 7.256, 4.522], [10.338, 4.094, 10.036], [7.17, 0.916, 5.641]], "O": [[2.822, 2.929, 6.948], [6.722, 10.554, 0.96], [10.88, 10.193, 3.622], [8.374, 2.869, 9.22], [4.833, 1.754, 5.717], [5.77, 6.611, 6.884], [2.767, 1.438, 0.743], [11.298, 9.337, 1.095], [0.545, 9.132, 9.927], [0.717, 3.074, 5.515], [9.778, 1.377, 7.561], [0.792, 2.794, 11.242], [4.942, 8.184, 2.287], [0.734, 1.245, 7.419], [3.334, 8.197, 4.358], [4.003, 0.369, 8.341], [4.108, 0.408, 3.49], [8.471, 10.873, 10.687], [7.395, 5.659, 1.05], [8.225, 8.352, 7.906], [9.331, 10.926, 1.518], [9.514, 6.827, 6.197], [1.183, 4.402, 1.655], [4.897, 9.629, 8.356], [1.358, 0.235, 10.583], [4.163, 4.183, 1.752], [11.686, 2.217, 3.122], [6.51, 11.456, 7.383], [7.909, 5.048, 4.717], [11.491, 4.815, 3.886], [3.53, 6.665, 0.7], [11.039, 11.455, 5.836], [10.915, 8.356, 7.773], [8.002, 3.078, 6.581], [5.444, 1.159, 10.454], [4.214, 10.938, 6.013], [0.089, 5.408, 11.154], [7.489, 6.354, 10.119], [5.84, 7.619, 11.618], [2.334, 0.959, 5.296], [5.108, 6.318, 4.292], [7.453, 2.6, 3.967], [3.019, 2.178, 9.904], [2.664, 4.614, 11.242], [6.091, 8.754, 4.525], [3.698, 9.266, 0.146], [10.143, 4.135, 7.759], [4.955, 4.258, 5.986], [0.004, 6.759, 2.169], [10.981, 10.92, 8.43], [2.15, 5.868, 3.588], [3.178, 6.173, 6.018], [5.056, 2.748, 8.253], [0.971, 7.567, 5.282], [1.495, 9.798, 7.562], [8.691, 11.5, 4.404], [9.84, 3.049, 4.788], [9.483, 9.352, 5.749], [7.983, 1.25, 0.68], [9.169, 8.457, 2.667], [5.326, 5.068, 11.248]], "Si": [[6.616, 6.122, 11.43], [0.179, 9.48, 8.397], [4.913, 7.941, 3.885], [4.428, 1.635, 9.332], [4.486, 8.008, 0.743], [8.265, 3.534, 5.003], [3.942, 5.052, 0.434], [2.339, 6.926, 4.832], [9.919, 10.655, 4.902], [11.357, 3.234, 4.287], [4.442, 2.947, 6.769], [0.762, 5.529, 2.776], [1.631, 2.035, 6.341], [10.164, 9.615, 2.183], [9.136, 2.903, 7.818], [9.502, 8.226, 6.959], [8.012, 11.36, 0.461], [1.986, 1.622, 11.055], [3.956, 0.536, 5.06], [4.793, 5.887, 5.901], [11.041, 0.417, 7.336], [5.005, 11.012, 7.541], [1.12, 4.338, 11.693]], "Sr": [[2.517, 2.514, 2.75], [6.996, 9.008, 9.838], [7.82, 5.703, 7.758], [9.272, 1.449, 2.733], [10.95, 10.97, 11.026], [2.841, 10.185, 9.626], [6.285, 4.523, 2.907], [1.593, 9.953, 5.243], [4.632, 11.622, 1.024], [1.014, 7.662, 0.144]]}}, "structure_relaxed_by_dft": {"cubic_cell_side_angstrom": 11.612, "positions_angstrom": {"Na": [[11.325, 5.755, 6.598], [7.577, 0.708, 8.982], [6.484, 8.967, 6.612], [9.424, 6.335, 1.453], [7.015, 9.59, 2.646], [10.612, 7.459, 4.167], [7.085, 2.915, 10.876], [7.753, 7.248, 4.466], [9.845, 4.603, 9.94], [7.064, 0.923, 5.575]], "O": [[2.757, 3.048, 6.864], [6.49, 10.398, 0.61], [10.667, 10.027, 3.557], [8.438, 2.811, 9.178], [4.799, 1.878, 5.702], [5.779, 6.78, 6.883], [2.804, 0.731, 0.563], [11.059, 9.237, 1.005], [0.501, 9.076, 9.872], [0.564, 3.076, 5.5], [9.772, 1.429, 7.387], [1.063, 2.614, 11.543], [4.945, 8.19, 2.209], [0.813, 1.211, 7.334], [3.244, 8.261, 4.255], [3.981, 0.464, 8.325], [4.161, 0.549, 3.446], [8.438, 10.852, 10.509], [7.331, 5.309, 1.118], [8.218, 8.289, 7.984], [9.043, 10.77, 1.514], [9.387, 6.855, 6.088], [1.34, 4.367, 1.771], [4.811, 9.6, 8.333], [1.236, 0.317, 10.139], [4.271, 3.326, 1.383], [11.45, 2.178, 3.091], [6.432, 11.359, 7.293], [7.638, 5.054, 4.77], [11.351, 4.812, 3.835], [4.159, 5.953, 1.289], [11.014, 11.356, 5.725], [10.902, 8.282, 7.648], [7.891, 3.051, 6.563], [5.611, 1.303, 10.28], [4.107, 10.968, 5.974], [0.036, 5.167, 11.174], [7.702, 5.95, 10.118], [5.885, 7.291, 11.501], [2.313, 1.105, 5.149], [5.055, 6.442, 4.31], [7.222, 2.609, 3.939], [3.125, 2.242, 9.983], [2.68, 4.701, 11.191], [5.983, 8.893, 4.47], [3.351, 8.246, 11.611], [10.02, 4.227, 7.638], [4.899, 4.414, 5.971], [0.123, 6.751, 2.198], [10.875, 10.822, 8.303], [2.179, 5.813, 3.735], [3.18, 6.384, 6.106], [5.001, 2.894, 8.193], [0.924, 7.618, 5.272], [1.584, 9.746, 7.57], [8.619, 11.523, 4.378], [9.619, 3.117, 4.672], [9.287, 9.401, 5.799], [7.678, 1.184, 0.722], [8.973, 8.278, 2.586], [5.416, 4.727, 10.993]], "Si": [[6.681, 5.805, 11.336], [0.222, 9.419, 8.326], [4.834, 8.036, 3.827], [4.483, 1.733, 9.258], [4.507, 7.495, 0.796], [8.051, 3.538, 4.98], [4.104, 4.572, 0.371], [2.313, 6.993, 4.864], [9.801, 10.606, 4.855], [11.158, 3.242, 4.239], [4.381, 3.087, 6.72], [0.843, 5.508, 2.84], [1.597, 2.111, 6.259], [9.945, 9.472, 2.121], [9.112, 2.918, 7.739], [9.426, 8.209, 6.938], [7.851, 11.221, 0.356], [2.055, 1.423, 10.918], [3.945, 0.672, 5.004], [4.775, 6.053, 5.931], [11.005, 0.424, 7.231], [4.909, 10.974, 7.499], [1.192, 4.237, 0.109]], "Sr": [[2.212, 2.031, 2.469], [6.838, 8.985, 9.832], [7.752, 5.678, 7.607], [9.041, 1.496, 2.691], [10.843, 10.926, 10.891], [2.866, 10.034, 9.76], [5.934, 4.507, 2.995], [1.637, 9.99, 5.267], [5.145, 0.832, 1.093], [0.932, 7.54, 0.075]]}}, "run_times": ["melt and quench on the learned potential PET-MAD-S 1.6 (with VASP's single points, to correct its pressure), 6 runs (96 to 104 atoms): 6,501 to 10,949 s each on 4 vCPUs (AMD EPYC).", "r²SCAN+rVV10 relaxation in VASP, 6 runs (96 to 104 atoms): 734 to 2,875 s each on 16 vCPUs (AMD EPYC, Intel Xeon).", "r²SCAN response to a field in VASP, 4 runs (96 to 104 atoms): 829 to 2,419 s each on 16 vCPUs (AMD EPYC, Intel Xeon).", "r²SCAN+rVV10 force constants in VASP, 4 runs (96 to 104 atoms): 996 to 1,432 s each on 16 vCPUs (AMD EPYC, Intel Xeon).", "r²SCAN+rVV10 elastic constants in VASP, with no result: 1,928 s on 16 vCPUs (AMD EPYC).", "HSE06 levels in VASP, 4 runs (96 to 104 atoms): 156 to 210 s each on 16 vCPUs (AMD EPYC, Intel Xeon).", "r²SCAN optical spectrum in VASP, 4 runs (96 to 104 atoms): 607 to 1,099 s each on 16 vCPUs (AMD EPYC, Intel Xeon).", "r²SCAN+rVV10 elastic constants in VASP, 5 runs (96 to 104 atoms): 1,445 to 2,064 s each on 16 vCPUs (AMD EPYC, Intel Xeon).", "r²SCAN response to a field in VASP (again, by damped steps, as the Born charges had missed their sum rule) (98 atoms): 1,410 s on 16 vCPUs (Intel Xeon)."]}